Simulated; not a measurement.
{"material": "LiAuSn", "space_group": "P6_3/mmc (194)", "method": "Plane-wave PAW DFT in our DFT code, on a perfect, fully ordered crystal, which may really be disordered, or stable only at another pressure or temperature. The main method, r²SCAN, relaxed it at 0 K within its space group, and searched its primitive cell for a lower electronic or magnetic state. Its Fermi surface is in r²SCAN, PBEsol, LAK (the meta-GGA of Lebeda, Aschebrock and Kümmel), HSE06 and r²SCAN with spin–orbit coupling, all from that structure and any moments, with no further search. Spin–orbit coupling is left out unless it's named. The interpolated bands were cut into sheets at a row of energies, for a thermal mean at 295 K, and Chambers's formula was summed over the electrons' semiclassical orbits on them, without magnetic breakdown. Except in any section on phonons, the scattering isn't calculated. Every state is assumed to have either the same mean free path λ or the same relaxation time, whose size then cancels from the weak-field Hall coefficient. In r²SCAN, PBEsol, LAK, HSE06 and r²SCAN with spin–orbit coupling the sheets are the program's coarser ones, since the run with the usual ones failed. The Hall tensors for assumed scattering in r²SCAN, PBEsol, LAK, HSE06 and r²SCAN with spin–orbit coupling, at 295 K, and any bands' parts of them, come instead from further runs, in which our own code summed the weak-field limit of Chambers's formula over the sheets' triangles, with no orbits. Those sheets were cut at the usual accuracy, though in r²SCAN, PBEsol, LAK, HSE06 and r²SCAN with spin–orbit coupling without the program's optional refinement.", "definitions": "The Hall tensor R is that of E = (R B) × J, and is negative for electrons. Its mean is a third of its trace. The Hall density is 1/|eR|, from that mean, and counts the carriers only for a single round pocket. ρλ is the resistivity times an equal path, and its mean is that of the mean conductivity. The Hall mobility is the size of the mean R over the mean resistivity, so in an anisotropic metal it mixes directions. It's left out where the anisotropy is extreme, or puts it above the mobility for every choice of axes. The ballistic conductance is per area of the named plane. x lies along a, y in the plane of a and b, and z at right angles to both.", "tests": "Our tests, as shares of a Hall tensor's largest component (or of 0.5e-10 m³/C, if that is more), for assumed scattering: in the main method, finer meshes and sheets moved about 4,000 metals' tensors at 0 K by a median 0.3%, about one in 100 by over 10%, and the worst by 56%. Our own sum over the triangles stands in for the orbits where the usual sheets failed, where ρλ differs over tenfold between directions, or where the tensors at 0 and 295 K lie very far apart. In PBEsol, VASP with BoltzTraP2 repeated 131 cells of up to 8 atoms within a median 2.5% for equal paths and 5% for equal times, though a tenth were over about 20% off, and the worst 73%. The finer settings moved the mean transverse magnetoresistance at 100 T nm by a median 0.3% of itself and up to 20%, where it's over 0.001%. HSE06's k-mesh is twice as coarse as the others', and neither it nor the phonons' meshes were tested.", "lab_check": "Our Hall coefficients missed their lab check, which was fixed beforehand for equal paths. In 15 nonmagnetic compounds at room temperature, two of them silicides and none an aluminide, the main method's differed from the measured ones by a median 59%, with one sign wrong, and 5 of 14 elements' signs were wrong too. For equal times the compounds' differed by 57%, with no sign wrong. With the phonons' own scattering they differed by 39%, with no sign wrong, in the 14 that gave a value. Most of the measurements are of films or were read off figures, and three doubtful ones were left out. Other studies of three of our worst misses, which we looked for only afterwards, differ from those used by up to tenfold and lie nearer to ours, so these figures may overstate our errors up to twofold.", "with_the_phonons'_scattering": "Its phonons weren't calculated, so its stability is unchecked too.", "Hall_coefficient_at_295_K_for_assumed_scattering_1e-10_m3_C": {"r²SCAN": {"equal_mean_free_paths": {"field along a": 0.792, "field along c": 4.41, "mean": 2.0}, "equal_relaxation_times": {"field along a": 1.52, "field along c": 4.66, "mean": 2.57}}, "PBEsol": {"equal_mean_free_paths": {"field along a": 1.02, "field along c": 3.1, "mean": 1.71}, "equal_relaxation_times": {"field along a": 1.65, "field along c": 3.17, "mean": 2.16}}, "LAK": {"equal_mean_free_paths": {"field along a": 0.623, "field along c": 4.7, "mean": 1.98}, "equal_relaxation_times": {"field along a": 1.63, "field along c": 6.1, "mean": 3.12}}, "HSE06": {"equal_mean_free_paths": {"field along a": 0.991, "field along c": 4.38, "mean": 2.12}, "equal_relaxation_times": {"field along a": 1.62, "field along c": 5.93, "mean": 3.06}}, "r²SCAN with spin–orbit coupling": {"equal_mean_free_paths": {"field along a": 0.48, "field along c": 5.27, "mean": 2.08}, "equal_relaxation_times": {"field along a": 1.24, "field along c": 6.16, "mean": 2.88}}}, "its_mean_for_equal_paths": {"sign": "All 5 methods with a value have it positive, though they share that assumption.", "range_across_methods_1e-10_m3_C": 0.41, "as_percent_of_their_mean_size": 21.0}, "from_that_mean": {"r²SCAN": {"sign": "as of holes", "Hall_density_1e22_per_cm3": 3.12, "Hall_density_per_atom": 0.605, "Hall_mobility_for_each_nm_of_path_cm2_V_s": 1.5}, "PBEsol": {"sign": "as of holes", "Hall_density_1e22_per_cm3": 3.65, "Hall_density_per_atom": 0.706, "Hall_mobility_for_each_nm_of_path_cm2_V_s": 1.28}, "LAK": {"sign": "as of holes", "Hall_density_1e22_per_cm3": 3.15, "Hall_density_per_atom": 0.609, "Hall_mobility_for_each_nm_of_path_cm2_V_s": 1.47}, "HSE06": {"sign": "as of holes", "Hall_density_1e22_per_cm3": 2.94, "Hall_density_per_atom": 0.569, "Hall_mobility_for_each_nm_of_path_cm2_V_s": 1.58}, "r²SCAN with spin–orbit coupling": {"sign": "as of holes", "Hall_density_1e22_per_cm3": 3.0, "Hall_density_per_atom": 0.582, "Hall_mobility_for_each_nm_of_path_cm2_V_s": 1.48}}, "by_band_in_r²SCAN_for_equal_paths": {"about": "The bands near the Fermi level, upwards in energy, but for those with next to no part. Two that a screw axis sticks together on a face of the zone count as one.", "bands": [{"percent_of_the_conductivity": 4.9, "part_of_the_mean_Hall_coefficient_1e-10_m3_C": 1.1}, {"percent_of_the_conductivity": 45.8, "part_of_the_mean_Hall_coefficient_1e-10_m3_C": 3.87}, {"percent_of_the_conductivity": 49.3, "part_of_the_mean_Hall_coefficient_1e-10_m3_C": -2.97}]}, "magnetoresistance": {"about": "The rise of the resistivity in a field, in % and to no finer than 0.001, for equal paths. It depends only on the field times the path. A mean is over fields and currents along x, y and z. These values have no lab check.", "transverse_mean": {"r²SCAN": {"100 T nm": 2.5, "1000 T nm": 50.0}, "PBEsol": {"100 T nm": 2.3, "1000 T nm": 51.0}, "LAK": {"100 T nm": 2.4, "1000 T nm": 49.0}, "HSE06": {"100 T nm": 2.5, "1000 T nm": 51.0}, "r²SCAN with spin–orbit coupling": {"100 T nm": 2.1, "1000 T nm": 49.0}}, "longitudinal_mean": {"r²SCAN": {"100 T nm": 1.0, "1000 T nm": 15.0}, "PBEsol": {"100 T nm": 1.0, "1000 T nm": 16.0}, "LAK": {"100 T nm": 1.0, "1000 T nm": 14.0}, "HSE06": {"100 T nm": 1.0, "1000 T nm": 15.0}, "r²SCAN with spin–orbit coupling": {"100 T nm": 0.75, "1000 T nm": 14.0}}, "in_r²SCAN_at_100_T_nm": {"field along x": {"current along x": 1.2, "current along y": 2.5, "current along z": 3.8}, "field along y": {"current along x": 2.5, "current along y": 1.3, "current along z": 3.9}, "field along z": {"current along x": 1.1, "current along y": 1.1, "current along z": 0.65}}}, "Fermi_surface": {"r²SCAN": {"rho_lambda_1e-16_ohm_m2": {"along a": 15.5, "along c": 10.3, "mean": 13.3}, "mean_speed_1e5_m_s": 11.4, "ballistic_conductance_1e15_S_m2": {"(0001)": 0.645, "(10-10)": 0.488, "(11-20)": 0.488, "(10-11)": 0.583}}, "PBEsol": {"rho_lambda_1e-16_ohm_m2": {"along a": 15.8, "along c": 10.2, "mean": 13.4}, "mean_speed_1e5_m_s": 10.9, "ballistic_conductance_1e15_S_m2": {"(0001)": 0.648, "(10-10)": 0.484, "(11-20)": 0.484, "(10-11)": 0.579}}, "LAK": {"rho_lambda_1e-16_ohm_m2": {"along a": 15.5, "along c": 10.7, "mean": 13.5}, "mean_speed_1e5_m_s": 11.8, "ballistic_conductance_1e15_S_m2": {"(0001)": 0.625, "(10-10)": 0.485, "(11-20)": 0.485, "(10-11)": 0.574}}, "HSE06": {"rho_lambda_1e-16_ohm_m2": {"along a": 15.6, "along c": 10.5, "mean": 13.4}, "mean_speed_1e5_m_s": 12.5, "ballistic_conductance_1e15_S_m2": {"(0001)": 0.639, "(10-10)": 0.488, "(11-20)": 0.487, "(10-11)": 0.577}}, "r²SCAN with spin–orbit coupling": {"rho_lambda_1e-16_ohm_m2": {"along a": 15.8, "along c": 11.4, "mean": 14.0}, "mean_speed_1e5_m_s": 10.7, "ballistic_conductance_1e15_S_m2": {"(0001)": 0.576, "(10-10)": 0.473, "(11-20)": 0.47, "(10-11)": 0.555}}}, "at_0_K": {"Hall_coefficient_1e-10_m3_C": {"r²SCAN": {"equal_mean_free_paths": {"field along a": 0.951, "field along c": 4.46, "mean": 2.12}, "equal_relaxation_times": {"field along a": 1.57, "field along c": 4.76, "mean": 2.63}}}, "largest_change_of_a_component_with_finer_meshes_and_sheets_in_r²SCAN": {"equal_mean_free_paths": {"1e-10_m3_C": 0.002, "percent_of_the_largest_component": 0.0}, "equal_relaxation_times": {"1e-10_m3_C": 0.002, "percent_of_the_largest_component": 0.0}}}, "copper_calculated_likewise": {"Hall_coefficient_at_295_K_1e-10_m3_C": {"with_the_phonons'_scattering": {"r²SCAN": -0.399, "PBEsol": -0.389, "RPBE": -0.477}, "equal_mean_free_paths": {"r²SCAN": -0.357, "PBEsol": -0.358, "LAK": -0.35, "HSE06": -0.375}, "equal_relaxation_times": {"r²SCAN": -0.452, "PBEsol": -0.453, "LAK": -0.444, "HSE06": -0.472}}, "transverse_magnetoresistance_at_100_T_nm_percent": {"r²SCAN": 0.027, "PBEsol": 0.027, "LAK": 0.027, "HSE06": 0.028}}, "structure_in_r²SCAN": {"conventional_cell": {"lengths_A": [4.703, 4.703, 6.0633], "angles_deg": [90.0, 90.0, 120.0]}, "primitive_vectors_A": [[4.703, 0.0, 0.0], [-2.3515, 4.0729, 0.0], [0.0, 0.0, 6.0633]], "fractional_sites": [["Li", 0.0, 0.0, 0.0], ["Li", 0.0, 0.0, 0.5], ["Au", 0.3333, 0.6667, 0.25], ["Au", 0.6667, 0.3333, 0.75], ["Sn", 0.3333, 0.6667, 0.75], ["Sn", 0.6667, 0.3333, 0.25]]}, "run_times": ["r²SCAN relaxation of the crystal, with a search for lower electronic states, in our DFT code (6 atoms): 44 s on 32 vCPUs (Intel Xeon).", "r²SCAN Fermi sheets at 295 K, with their orbits in a magnetic field, in our DFT code, in which at least one calculation stopped for want of memory: 57 s on 16 vCPUs (Intel Xeon).", "r²SCAN Fermi sheets at 295 K, with their orbits in a magnetic field, in our DFT code (6 atoms): 51 s on 16 vCPUs (AMD EPYC).", "r²SCAN Fermi sheets at 0 K, with their orbits in a magnetic field, in our DFT code, 2 runs (6 atoms): 89 to 123 s each on 16 vCPUs (Intel Xeon).", "PBEsol Fermi sheets at 295 K, with their orbits in a magnetic field, in our DFT code, in which at least one calculation stopped for want of memory: 24 s on 16 vCPUs (AMD EPYC).", "PBEsol Fermi sheets at 295 K, with their orbits in a magnetic field, in our DFT code (6 atoms): 37 s on 16 vCPUs (AMD EPYC).", "LAK Fermi sheets at 295 K, with their orbits in a magnetic field, in our DFT code, in which at least one calculation stopped for want of memory: 50 s on 16 vCPUs (Intel Xeon).", "LAK Fermi sheets at 295 K, with their orbits in a magnetic field, in our DFT code (6 atoms): 68 s on 16 vCPUs (Intel Xeon).", "HSE06 Fermi sheets at 295 K, with their orbits in a magnetic field, in our DFT code, in which at least one calculation stopped for want of memory: 68 s on 16 vCPUs (Intel Xeon).", "HSE06 Fermi sheets at 295 K, with their orbits in a magnetic field, in our DFT code (6 atoms): 36 s on 16 vCPUs (AMD EPYC).", "r²SCAN with spin–orbit coupling Fermi sheets at 295 K, with their orbits in a magnetic field, in our DFT code, in which at least one calculation stopped for want of memory: 64 s on 16 vCPUs (AMD EPYC).", "r²SCAN with spin–orbit coupling Fermi sheets at 295 K, with their orbits in a magnetic field, in our DFT code (6 atoms): 39 s on 16 vCPUs (AMD EPYC).", "r²SCAN Fermi sheets at 295 K, for the sum over their triangles, in our DFT code (6 atoms): 23 s on 16 vCPUs (AMD EPYC).", "PBEsol Fermi sheets at 295 K, for the sum over their triangles, in our DFT code (6 atoms): 51 s on 16 vCPUs (Intel Xeon).", "LAK Fermi sheets at 295 K, for the sum over their triangles, in our DFT code (6 atoms): 45 s on 16 vCPUs (Intel Xeon).", "HSE06 Fermi sheets at 295 K, for the sum over their triangles, in our DFT code (6 atoms): 55 s on 16 vCPUs (Intel Xeon).", "r²SCAN with spin–orbit coupling Fermi sheets at 295 K, for the sum over their triangles, in our DFT code (6 atoms): 34 s on 16 vCPUs (AMD EPYC)."]}